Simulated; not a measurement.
{"formula": "ScCoRu", "space_group": "Imma", "property": "magnetocrystalline anisotropy and orbital moments", "method": {"name": "r²SCAN with spin–orbit coupling, in the projected form, by second variation, summed by tetrahedra, without the spins' canting", "program": "dft", "known_error": "On 20 ferromagnetic metals in our tests, given their measured structures and orders, it had the measured easy direction for 16 and the anisotropy constant within a factor of two for 10, but another order can reverse its sign. r²SCAN has no unique form for spins that can tilt. On 60 random magnets with small cells, in the DFT code but with smearing, older PAW data and coarser k-meshes, the spin–orbit part in its multicollinear form, which we trust less, differed from the projected form's by a median of 21%, and had the other sign for 6."}, "notes": ["The anisotropy is for 0 K, and includes the dipolar energy. We haven't tested the orbital moments against measurements.", "The remaining notes are on the crystal's structure and ground state.", "r²SCAN puts the magnetic metals Cr, Fe and Co too low in energy beside many of their compounds, so one that has been made can seem unstable, most of all where that element is among its competing phases.", "r²SCAN can give a metal moments that are too large, or that the real one lacks, and can choose the wrong order."], "caution": "The crystal's structure or ground state is in some doubt; see the notes after the results.", "structure": {"cell": {"a": 5.078, "b": 5.096, "c": 6.979}, "sites": [["Sc", "4e", 0, 0.25, 0.6285], ["Co", "4c", 0.25, 0.25, 0.25], ["Ru", "4a", 0, 0, 0]], "relaxed_in": "r²SCAN", "starting_structure": "a calculated one, made by putting other elements into a structure from the Materials Project or the Crystallography Open Database and relaxing it with the learned potential PET-OMat"}, "values": {"anisotropy_constant_MJ_per_m3": 0.18, "anisotropy_energy_meV_per_magnetic_atom": 0.049, "easy_axis": "b", "hard_axis": "c", "direction_is_clear_of_the_k_point_error": true, "orbital_moments_μB": {"spins along b": {"Co": 0.075}, "spins along a": {"Co": 0.069}}}, "ground_state": {"method": "r²SCAN", "program": "dft", "energy_above_hull_meV_per_atom": 31, "magnetic_order": "antiferromagnetic", "kind_of_order_is_decided_in_this_method": false}, "notes_on_the_results": {"notes": ["In the calculated order, spins are opposed in all of the Co–Co pairs at 2.54 Å. The real crystal's pattern can be another.", "Spin–orbit coupling is added to the collinear state by second variation. In r²SCAN the spin moments within atomic spheres are Co ±1.59 μB.", "The easiest direction is b. Spins along a cost 0.049 meV per magnetic atom more, and along c, the hardest, 0.285. The barrier between the first two is K = 0.175 MJ/m³, to within about 0.071 from the k-points and how they are summed.", "In meV per magnetic atom, the energy along a less that along b is made of +0.065 from spin–orbit coupling in second variation with smearing, −0.033 from removing the smearing and +0.018 from the dipolar fields between the atoms (without a sample's shape). Half the change in each element's spin–orbit energy is Sc +0.006, Co +0.081, Ru −0.010. That splits what two elements cause together equally between them, and would add up to the first part if second order were exact. The shares leave out what removing the smearing adds, so they are at best a rough guide to which element causes the anisotropy.", "Orbital moments are means over a site's atoms, projected on orthogonalised (Löwdin) atomic orbitals, in second variation, and positive where parallel to the atom's spin.", "The dipolar part is summed over the spin density of the run without spin–orbit coupling. It leaves out each atom's field on itself, taking an atom to be all the points that lie nearest to it. With touching spheres as the atoms, it would be +0.0160 meV per magnetic atom, in place of +0.0176.", "In its projected form, r²SCAN sees the spin density only along the direction that is being tested, so a tilt of the spins away from that direction has no exchange field. Symmetry lets the spins cant when they lie along some of these directions. The projected form leaves out the energy of that canting, which can exceed the whole anisotropy, and reverse its sign.", "The finest k-mesh has 3,456 points. The directions' energies are summed on it by tetrahedra, which have no smearing but converge more slowly with the k-mesh. The density, the spin and orbital moments and the elements' shares have a Gaussian smearing of 0.1 eV. The PAW data and the cutoff, of 561 eV, are the defaults of the DFT code.", "The remaining notes are on the crystal's structure and ground state.", "The magnetic order is undecided, since the lowest states are too close to rank with confidence."]}, "run_times": {"this_property": ["r²SCAN single point (6 atoms, 432 k-points, spin-polarised): 45 s on 4 vCPUs (Intel Xeon).", "NumPy and SciPy, dipolar sum over the spin density: 4 s on 4 vCPUs (Intel Xeon).", "r²SCAN single point with force-theorem magnetic anisotropy, continued from the converged state (6 atoms, 432 k-points, 3,456-point k-mesh for the non-self-consistent bands, spin-polarised): 8.3 min on 4 vCPUs (Intel Xeon).", "Together these used 36 vCPU-minutes."]}}